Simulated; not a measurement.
{"formula": "VO", "space_group": "Fm-3m", "property": "sound speeds, the Debye temperature, and rough estimates of the thermal conductivity", "method": {"name": "Christoffel's equation for sound, starting from the crystal as relaxed in PBE+U (U = 2.4 eV on V)", "program": "dft", "run_in": "PBE+U", "by_quantity": ["Debye temperature, longitudinal speed of sound, transverse speed of sound: PBE+U, from the elastic constants"], "in_general": "The elastic constants, from strained cells in the ground state's own method, give the speeds and the Debye temperature. Cahill's model gives the conductivity of a glass, and Slack's formula a rough one for the crystal, with no scattering calculated and the anharmonicity guessed from Poisson's ratio. In our test on 51 measured crystals, with r²SCAN's elastic constants, Slack's was typically off by a factor of 2.6, either way. The ground state's own program gives the stresses. Our own scripts fit the elastic constants to them, and apply the published formulas.", "caveats": ["Real VO has many of both its V and its O sites empty. This is the ideal structure, with none empty."]}, "values": {"longitudinal_sound_speed_of_a_polycrystal_in_km/s": 7.28, "shear_sound_speed_of_a_polycrystal_in_km/s": 4.17, "Debye_mean_of_the_sound_speeds_in_km/s": 4.53, "highest_sound_speed_in_any_direction_in_km/s": 8.37, "lowest_sound_speed_in_any_direction_in_km/s": 3.44, "acoustic_impedance_of_a_polycrystal_in_MRayl": 38.8, "Debye_temperature_from_the_elastic_constants_in_K": 618, "least_lattice_thermal_conductivity_at_300_K_by_Cahill's_model_in_W/(m_K)": 1.41, "lattice_thermal_conductivity_at_300_K_by_Slack's_formula_in_W/(m_K)": 49.8}, "structure": {"cell": {"a": 4.368}, "sites": [["V", "4a", 0, 0, 0], ["O", "4b", 0.5, 0.5, 0.5]], "relaxed_in": "PBE+U (U = 2.4 eV on V)", "starting_structure": "a calculated one from the Materials Project"}, "notes_on_the_results": {"notes": ["Sound, from the elastic constants by the DFT code's PBE+U: in a polycrystal 7.28 km/s lengthwise and 4.17 in shear, from a bulk modulus of 159 GPa, a shear modulus of 92.9 GPa and a density of 5.33 g/cm³. Its acoustic impedance is 38.8 MRayl.", "The three waves' speeds in km/s are 8.37, 3.44 and 3.44 along a. Over all directions they range from 3.44 to 8.37.", "Debye temperature: 618 K, from a mean speed of 4.53 km/s, which is over the single crystal's directions and weights the slowest waves most.", "Cahill's model gives 1.41 W/(m K) at 300 K for the conductivity that its lattice would have as a glass, which is roughly the least that it could have.", "Slack's formula gives 50 W/(m K) at 300 K, for 2 atoms in the primitive cell and a Grüneisen parameter of 1.52, which is only guessed from Poisson's ratio, 0.26. No scattering of phonons was calculated."]}, "run_times": {"this_calculation": ["PBE+U relaxation in a fixed cell for the elastic constants, 6 runs (8 atoms, 210 k-points, spin-polarised): from 8 s (4 steps) to 30 s (5 steps) on 16 vCPUs (AMD EPYC), summing to 90 s.", "PBE+U relaxation in a fixed cell for the elastic constants (8 atoms, 210 k-points, spin-polarised, 1 step): 17 s on 4 vCPUs (AMD EPYC).", "Together these used 25 vCPU-minutes."]}}